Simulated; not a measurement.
{"fragment": "CH3CH2CH2CH2", "formula": "C4H9", "face": "TiSi(210)", "about": "Part of a network of reactions for the thermal atomic layer deposition of TiSi on itself. The slab was cut from the crystal at rev-vdW-DF2's lattice (a = 6.520, b = 3.632, c = 4.994 Å), and is 8.2 Å thick, with its lowest 56% of atoms held and Si outermost. In rev-vdW-DF2 it had the lowest surface energy of 38 endings of 9 low-index faces that aren't polar, each in its smallest cell, at chemical potentials midway between those of the film's equilibria with its two neighbouring solids. In rev-vdW-DF2's tests of this slab with Cl, CO and an adatom, a finer k-mesh than the energies' moved an energy of adsorption by up to 0.005 eV (0.3%), a wider cell (where the site was the same) by 0.006 eV (0.4%), and more held layers by 0.03 eV (1.6%), where the percentages are of those energies' mean size.", "method": "Plane-wave PAW DFT. rev-vdW-DF2 made the structures and vibrations, from starts that learned potentials proposed, and r²SCAN+rVV10, optB88-vdW and RPBE are single points on those structures. optB88-vdW is close kin to rev-vdW-DF2, so their agreement shows little, and RPBE has no dispersion, so it binds large fragments too weakly. A star marks what is adsorbed. Each fragment is alone in its cell on a clean face, where a film that grows is crowded and rough. Energies are electronic, with no zero-point energy unless they say so. The slab is Ti32Si32, with its lowest 36 atoms held, in a cell of 0.97 nm² by 27.5 Å, with a dipole correction. Its k-mesh is 2×2 shifted for structures and 3×3 shifted for energies, which are extrapolated from a Gaussian smearing of 0.2 eV. Each energy had a search for lower electronic states. rev-vdW-DF2's also tested for a magnet, and the other methods have spin only where it found one. Free molecules and solids were relaxed in rev-vdW-DF2 too, in cells and meshes of their own, and each method has one cutoff for them and the slab. Atoms count as bonded within 1.22 times the sum of their covalent radii plus 0.1 Å, and hollows of different stacking aren't told apart. Wavenumbers are with the slab held still, so by the reduced mass the stretch of a bond to one of its atoms is too low, by up to about half where that atom is much the lighter.", "search": "The learned potential PET-MAD relaxed 112 starts, which were made by docking it at random sites. It then tried 64 changes to the lowest. Another learned potential relaxed 144 more starts. DFT relaxed 5 of the proposed structures.", "known_errors": ["Against 9 binding energies of H, O and small molecules on Ru, Rh and Ir, derived from measurements, the mean absolute error was 0.33 eV (29% of the mean size) in rev-vdW-DF2, 0.49 (43%) in r²SCAN+rVV10, 0.33 (29%) in optB88-vdW and 0.29 (25%) in RPBE. In rev-vdW-DF2, all of them were too strong. RPBE's error is mostly that of NH₃ and two alkanes, which it binds too weakly or not at all. In rev-vdW-DF2, 7 differences between them of over 0.2 eV (0.61 on average) were 25% off, and 100% had the right sign. So rev-vdW-DF2 missed our pass mark (0.2 eV and 25%, with differences under 50% off and 85% right in sign). Trends between faces are barely tested. No measured case had a halogen, a precursor or a large ligand, or was on Mo or a compound.", "A random 75 early fragments were searched again, about three times as hard and from another seed. In rev-vdW-DF2 that found a state over 0.1 eV lower (3% of a mean formation energy) in 6 of them, by at most 0.8 eV. The larger ones among them had had about 50 to 65 starts on PET-MAD, where later ones have 112."], "formation_energy_eV": {"reaction": "4 CH4(g) → CH3CH2CH2CH2* + 3.5 H2(g)", "rev-vdW-DF2": 2.11, "r²SCAN+rVV10": 2.39, "optB88-vdW": 2.07, "RPBE": 3.44, "range": "1.37 eV, 55% of their mean size (0.32 eV without RPBE)", "signs": "agree"}, "in_rev-vdW-DF2": {"bonded": "C to 1 Si and 1 Ti; H to 1 Ti", "bonds_to_the_slab_Å": {"C1–Si(s)": [1.98], "C1–Ti(s)": [2.65], "H3–Ti(s)": [2.1]}, "own_bonds_Å": {"C1–C4": 1.54, "C4–C7": 1.53, "C7–C10": 1.52}, "bader_charge_e": -0.65, "bader_charges_e": {"C1": -0.61, "C4": 0.05, "C7": 0.06, "C10": 0.03}, "work_function_eV": {"clean": 4.59, "with_it": 3.94}, "d_band_centre_of_the_bonded_atoms_when_clean_eV": 0.99, "largest_move_of_a_slab_atom_Å": 0.09, "wavenumbers_cm-1": "34 65 100 113 150 216 246 273 443 464 645 700 834 865 981 996 1043 1045 1149 1194 1219 1247 1267 1323 1362 1381 1384 1426 1443 1446 2627 2765 2833 2913 2933 2941 2948 2995 3014", "poses_and_their_eV_above_it_on_the_structures_mesh": [["C to 1 Si and 1 Ti; H to 1 Ti", 0.0], ["C to 1 Si and 1 Ti; H to 1 Ti", 0.06], ["C to 1 Si and 1 Ti; H to 1 Ti", 0.11]], "structure_Å": "C1 0.00 0.00 1.69; H2 -0.21 0.90 2.29; H3 1.13 -0.02 1.64; C4 -0.43 -1.28 2.43; H5 -0.23 -2.17 1.80; H6 0.19 -1.42 3.33; C7 -1.90 -1.30 2.85; H8 -2.11 -0.44 3.51; H9 -2.54 -1.14 1.95; C10 -2.31 -2.61 3.51; H11 -2.16 -3.45 2.82; H12 -1.71 -2.80 4.41; H13 -3.37 -2.60 3.80; Ti(s) 1.61 0.22 -0.39; Si(s) -1.03 0.17 0.02"}, "run_times": ["a search for a fragment's poses with the learned potential PET-MAD (77 atoms): 523 s on 16 vCPUs (Intel Xeon).", "relaxations with a learned potential, and not DFT (77 atoms): 29 s on one shared H100.", "rev-vdW-DF2 relaxation of a slab, 6 runs (64 to 77 atoms): 52 to 487 s each on 16 vCPUs (AMD EPYC, Intel Xeon).", "rev-vdW-DF2 single point on a slab, with a search for lower electronic states, 3 runs (64 to 77 atoms): 33 to 312 s each on 16 vCPUs (AMD EPYC, Intel Xeon).", "r²SCAN+rVV10 single point on a slab, with a search for lower electronic states, 2 runs (64 to 77 atoms): 89 to 153 s each on 16 vCPUs (AMD EPYC).", "optB88-vdW single point on a slab, with a search for lower electronic states, 2 runs (64 to 77 atoms): 43 to 51 s each on 16 vCPUs (Intel Xeon).", "RPBE single point on a slab, with a search for lower electronic states, 2 runs (64 to 77 atoms): 33 to 49 s each on 16 vCPUs (AMD EPYC, Intel Xeon).", "rev-vdW-DF2 force constants of an adsorbate by finite differences in the DFT code, 3 runs (77 atoms): 277 to 518 s each on 16 vCPUs (AMD EPYC, Intel Xeon)."]}